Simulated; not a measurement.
{"formula": "Ca2CrSbO6", "space_group": "P2_1/m", "property": "lattice thermal conductivity", "of": {"temperature_K": 600}, "method": {"name": "the phonons' Boltzmann equation with three-phonon, four-phonon and isotope scattering but none by spins, and wave-like tunnelling between branches, on forces from r²SCAN+U", "program": "The DFT code, phono3py 4.13 and FourPhonon 1.3, with our own scripts for the force constants", "known_error": "In our test of r²SCAN near 300 K on 44 crystals that are bonded in three dimensions, it lay typically 13% above single crystals' measured values and 50% above polycrystals', and one in ten was off by a factor of 2. None of those was a metal or a magnet, or held hydrogen."}, "notes": ["The crystal is taken as perfectly ordered, and any mixing of its elements on one kind of site, as in a solid solution, would usually lower the conductivity, and greatly if their masses differ widely.", "The conductivity is a mean over directions, for the perfect lattice as it is at 0 K, whether or not that survives to this temperature.", "The force constants were fitted to the forces in 70 randomly displaced supercells, with Born charges found by perturbation theory with PBEsol+U, on the crystal as relaxed in that, with a U of 2.8 eV on Cr.", "The forces are those of the antiferromagnetic state that was calculated, at 0 K. Heat that the spins carry is left out, and so is their scattering of phonons. That scattering would lower the lattice's part, above all where the spins are disordered. In our test at 300 K, MnF₂, MnO and MnTe, and NiO and Fe₂O₃ with a U, came out at 0.7 to 1.4 times their measured conductivities, but Cr₂O₃ at 3.4 times.", "The strongest bonds set the cubic forces' share, which says little of a loosely held atom.", "The carriers' medians are weighted by the heat that each mode carries, and that of the free path needn't be the product of the other two. These medians follow whichever modes still carry the heat, so more scattering can raise them.", "Branches are counted from the lowest at each wavevector.", "The phonons' mesh has 315 wavevectors, and a listed mode's share of the heat is that of all its equivalent wavevectors together. The modes nearest Γ also stand for the longer waves that the mesh misses, so their shares, and those of the lowest frequencies, depend on the mesh.", "Tunnelling between branches is in the conductivity, and is left out of the shares of the heat and of the medians.", "An element's sites are numbered in the order in which the structure lists them.", "The heat capacity and the diffusivity too are the vibrations' alone.", "Wavevectors q are in the reciprocal axes of the conventional cell.", "The values leave out spin–orbit coupling.", "The remaining notes are on the crystal's structure and ground state.", "In our tests on oxides, the gap in r²SCAN with a U missed measured ones by 0.5 eV on average, and was about as often too wide as too narrow.", "r²SCAN+U can choose the wrong magnetic order, or give one to a crystal that really has none."], "values": {"conductivity_W_per_m_K": 3.6, "conductivity_by_axis_W_per_m_K": {"a": 3.4, "b": 4.0, "c": 3.4}, "isotopically_pure_conductivity_W_per_m_K": 3.6, "conductivity_in_100_nm_grains_W_per_m_K": 3.0, "conductivity_by_axis_within_one_100_nm_grain_W_per_m_K": {"a": 2.8, "b": 3.4, "c": 2.9}, "frequency_below_which_heat_is_carried_in_100_nm_grains_cm-1": {"50%": 94, "90%": 326}, "percent_of_heat_by_the_lowest_three_branches_in_100_nm_grains": 69, "lattice_thermal_diffusivity_mm2_per_s": 1.1, "isochoric_heat_capacity_MJ_per_m3_K": 3.34, "heat_carriers": {"median_free_path_nm": 18, "median_speed_km_per_s": 3.9, "median_lifetime_ps": 3.6, "percent_of_heat_capacity_that_carries_half_the_heat": 0.52}, "frequency_below_which_heat_is_carried_cm-1": {"50%": 84, "90%": 288}, "percent_of_heat_by_frequency_cm-1": {"0 to 50": 17, "50 to 100": 47, "100 to 150": 17, "150 to 200": 5, "200 to 250": 3, "250 to 300": 3, "300 to 350": 2, "350 to 400": 1, "400 to 450": 1, "over 450": 5}, "percent_of_heat_by_branch": {"1": 25, "2": 23, "3": 27, "4": 2, "5": 2, "6": 1, "7 to 60": 20}, "modes_that_carry_the_most_heat": [{"branch": 3, "at": "q = (1/9, 0, 0)", "equivalent_wavevectors": 2, "frequency_cm-1": 50, "speed_km_per_s": 7.2, "lifetime_ps": 14, "percent_of_heat": 4.2}, {"branch": 3, "at": "q = (0, 0, 1/7)", "equivalent_wavevectors": 2, "frequency_cm-1": 64, "speed_km_per_s": 7.2, "lifetime_ps": 8.3, "percent_of_heat": 3.5}, {"branch": 3, "at": "q = (0, 1/5, 1/7)", "equivalent_wavevectors": 4, "frequency_cm-1": 95, "speed_km_per_s": 7.4, "lifetime_ps": 4.7, "percent_of_heat": 3.4}, {"branch": 3, "at": "q = (0, 1/5, 0)", "equivalent_wavevectors": 2, "frequency_cm-1": 66, "speed_km_per_s": 7.5, "lifetime_ps": 6.3, "percent_of_heat": 2.9}, {"branch": 3, "at": "q = (1/9, 1/5, 0)", "equivalent_wavevectors": 4, "frequency_cm-1": 82, "speed_km_per_s": 7.1, "lifetime_ps": 4.2, "percent_of_heat": 2.7}, {"branch": 1, "at": "q = (1/9, 0, 0)", "equivalent_wavevectors": 2, "frequency_cm-1": 29, "speed_km_per_s": 4.2, "lifetime_ps": 21, "percent_of_heat": 2.1}, {"branch": 1, "at": "q = (1/9, 1/5, 0)", "equivalent_wavevectors": 4, "frequency_cm-1": 47, "speed_km_per_s": 4.1, "lifetime_ps": 10, "percent_of_heat": 2.1}, {"branch": 2, "at": "q = (0, 0, 1/7)", "equivalent_wavevectors": 2, "frequency_cm-1": 41, "speed_km_per_s": 4.7, "lifetime_ps": 11, "percent_of_heat": 1.9}], "heat_capacity_weighted_anharmonic_linewidth_percent_of_frequency": 4.0, "cubic_forces_at_classical_thermal_displacements_percent_of_harmonic": 21, "four_phonon_percent_of_heat_carrying_phonons_scattering": 14, "tunnelling_percent_of_conductivity": 21}, "structure": {"cell": {"a": 5.385, "b": 7.739, "c": 5.526, "beta": 90.03}, "sites": [["Ca", "2e", 0.0153, 0.25, 0.4357], ["Ca", "2e", 0.4952, 0.25, 0.9597], ["Cr", "2a", 0, 0, 0], ["Sb", "2d", 0.5, 0, 0.5], ["O", "2e", 0.5943, 0.25, 0.5274], ["O", "2e", 0.9174, 0.25, 0.0253], ["O", "4f", 0.2061, 0.0463, 0.6991], ["O", "4f", 0.3029, 0.0469, 0.2083]], "relaxed_in": "r²SCAN+U (U = 1 eV on Cr)", "starting_structure": "a calculated one from the Materials Project"}, "ground_state": {"method": "r²SCAN+U", "program": "dft", "energy_above_hull_meV_per_atom": 29, "magnetic_order": "antiferromagnetic"}, "notes_on_the_results": {"notes": ["The conductivity would be 15% higher without four-phonon scattering, and unchanged in the relaxation-time approximation.", "Our own correction for the longest sound waves, which phono3py's mesh samples poorly, gives 14% of the conductivity.", "The grains' walls are taken to scatter every phonon. The conductivity in grains includes 0.77 W/(m K) of tunnelling, which was calculated again with the walls' scattering added to the modes' widths. The values by axis within one grain include tunnelling.", "Tunnelling isn't calculated again for the mean values without four-phonon scattering and with one isotope of each element, but is held at 0.77 W/(m K).", "By the fitted force constants, the lowest optical mode at Γ is 126 cm⁻¹, with 38% of its kinetic energy on Sb, 31% on O (18% on O3 and 13% on O4), 20% on Ca (13% on Ca1) and 11% on Cr; and the lowest mode of the waves that double the cell, at q = (0, 1/2, 0), is 88 cm⁻¹, moving the atoms mostly along a, with 38% of its kinetic energy on Sb, 28% on O (12% on O3), 22% on Ca (13% on Ca1) and 13% on Cr. A mode can be low because its atoms are heavy, so these shares needn't show which atom is held most loosely.", "A separate calculation of its harmonic spectrum, by frozen waves, found no imaginary mode at its own wavevectors.", "The remaining notes are on the crystal's structure and ground state.", "The crystal lies 29 meV per atom above another structure of this formula, one from OQMD in space group P2_1/c."]}, "run_times": {"this_property": ["Drawing of randomly displaced supercells: 3 s on 4 vCPUs (AMD EPYC).", "r²SCAN+U single point, 74 runs (spin-polarised): from 10 s (60 atoms, 2×2×2 k-mesh) to 79 s (100 atoms, 6 k-points) on 16 vCPUs, summing to 44 min.", "PBEsol+U single point (20 atoms, 36 k-points, spin-polarised): 27 s on 4 vCPUs (Intel Xeon).", "PBEsol+U single point (20 atoms, 180 k-points, spin-polarised): 30 s on 16 vCPUs (Intel Xeon).", "PBEsol+U relaxation (20 atoms, 36 k-points, spin-polarised, 5 steps): 16 s on 16 vCPUs (Intel Xeon).", "PBEsol+U single point with band energies, 2 runs (20 atoms, 180 k-points, spin-polarised): 51 s (bands at 46 k-points) and 60 s (bands at 154 k-points) on 16 vCPUs (Intel Xeon).", "PBEsol+U DFPT permittivity and Born charges with their ground state (20 atoms, 72 k-points, further k-points of its own for the field's response, spin-polarised): 2.0 min on 16 vCPUs (Intel Xeon).", "phono3py and FourPhonon, phonon Boltzmann transport with three-phonon scattering and randomly sampled four-phonon processes, after a fit of force constants to given forces (20 atoms, 315 three-phonon q-points): 4.7 min on 16 vCPUs (AMD EPYC).", "Together these used 14 vCPU-hours."]}}